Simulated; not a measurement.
{"formula": "ZnMoF6", "space_group": "C2/m", "property": "band gap", "method": {"name": "HSE06, without phonons or spin–orbit coupling", "program": "dft", "known_error": "In our one test on a magnet of a 4d or 5d metal HSE06's gap was about 2 eV wider than the measured one, and in 44 magnetic insulators of 3d metals it missed by 0.7 eV on average."}, "notes": ["Whether the gap is direct is judged in the zone of the magnetic cell, which is twice as large as the crystal's primitive cell and folds its bands.", "An atomic sphere holds only a third to three quarters of a 4d or 5d ion's spin.", "The remaining notes are on the crystal's structure and ground state.", "r²SCAN+U+rVV10 can choose the wrong magnetic order, or give one to a crystal that really has none."], "caution": "The crystal's structure or ground state is in some doubt; see the notes after the results.", "structure": {"cell": {"a": 5.061, "b": 8.109, "c": 5.062, "beta": 102.58}, "sites": [["Zn", "2a", 0, 0, 0], ["Mo", "2d", 0, 0.5, 0.5], ["F", "4i", 0.254, 0, 0.7446], ["F", "8j", 0.2446, 0.3474, 0.7452]], "relaxed_in": "r²SCAN+U+rVV10 (U = 2.7 eV on Mo)", "starting_structure": "a calculated one from the Alexandria database"}, "values": {"band_gap_eV": 2.28, "gap_type": "indirect, but nearly direct", "least_direct_gap_eV": 2.3, "sizes_of_the_largest_moments_within_atomic_spheres_μB": {"Mo": 1.09}}, "ground_state": {"method": "r²SCAN+U+rVV10", "program": "dft", "energy_above_hull_meV_per_atom": 52, "band_gap_eV": 1.87, "magnetic_order": "antiferromagnetic"}, "notes_on_the_results": {"notes": ["The remaining notes are on the crystal's structure and ground state.", "The crystal lies 52 meV per atom above another structure of this formula, one from the Materials Project in space group R-3.", "The gap in r²SCAN+U+rVV10 may be too narrow, but a U on Mo or W can also open a gap in a crystal that is really a metal."]}, "run_times": {"this_property": ["HSE06 single point, 2 runs (16 atoms, 32 k-points, spin-polarised): 12 to 20 s each on 16 vCPUs.", "PBEsol+U single point, 2 runs (16 atoms, 12 k-points, spin-polarised): 4 to 5 s each on 4 vCPUs (Intel Xeon).", "PBEsol+U search for the lowest filling of the orbitals (16 atoms, 12 k-points, spin-polarised, light settings): 27 s on 4 vCPUs (Intel Xeon).", "Together these used 11 vCPU-minutes."]}}